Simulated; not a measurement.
{"formula": "C6H3ClF5N", "space_group": "P-1", "property": "orbital make-up of the electronic states", "method": {"name": "r²SCAN+rVV10, with Löwdin's projections of the states", "program": "our DFT code", "known_error": "In our tests on 61 crystals, our DFT code and VASP agreed within 0.05 eV on a centre and 1 point on a share nine times in ten, but another choice of orbitals often changes a share by 10 to 60% of itself, and typically moves a centre by 0.1 eV, or by 0.3 for an early metal's d and 0.7 for a metal's p."}, "notes": ["Our DFT code projects the states on free atoms' orbitals, made orthogonal by Löwdin's method, and our own script averages over energy, so counts and shares are approximate.", "A shell's centre is the mean energy of the middle 80% of its filled states, over all its element's atoms, and its marks are the means around their 10% and 90% points. Its count includes its share of the bonds, so a formally empty shell has one too.", "Energies are from the valence-band top, and states are counted down to −12 eV. A shell may have gaps between its marks, so its centre is a mean and needn't be a level. Weight in a distant band can pull a mark far out, and the centre too.", "The shares of the highest filled and the lowest empty state are means over any states that are degenerate with them. Those within 0.3 eV can differ, since a flatter band nearby can outweigh that state.", "The remaining notes are on the crystal's structure and ground state.", "In a crystal of molecules, the gap in r²SCAN+rVV10 was typically 35 to 45% narrower than by G₀W₀ in our tests."], "caution": "Some of these results are doubtful; see the notes after them.", "values": {"filled_shells": {"C 2p": {"electrons_per_atom": 2.3, "centre_eV": -5.82, "lower_mark_eV": -10.4, "upper_mark_eV": -0.3}, "H 1s": {"electrons_per_atom": 0.5, "centre_eV": -7.15, "lower_mark_eV": -8.9, "upper_mark_eV": -3.3}, "N 2p": {"electrons_per_atom": 3.9, "centre_eV": -7.45, "lower_mark_eV": -9.4, "upper_mark_eV": -4.2}, "Cl 3p": {"electrons_per_atom": 5.7, "centre_eV": -0.67, "lower_mark_eV": -1.3, "upper_mark_eV": -0.1}, "F 2p": {"electrons_per_atom": 5.2, "centre_eV": -6.02, "lower_mark_eV": -9.2, "upper_mark_eV": -3.2}}, "shares_within_0.3_eV_of_the_valence_band_top_percent": {"C 2p": 47, "Cl 3p": 32, "F 2p": 16, "N 2p": 3, "the rest": 1}, "shares_within_0.3_eV_of_the_conduction_band_bottom_percent": {"C 2p": 31, "F 2p": 16, "H 1s": 3, "N 2p": 1, "the rest": 49}, "shares_of_the_highest_filled_state_percent": {"C 2p": 45, "Cl 3p": 38, "F 2p": 12, "N 2p": 4, "the rest": 1}, "shares_of_the_lowest_empty_state_percent": {"C 2p": 30, "F 2p": 15, "H 1s": 4, "the rest": 51}}, "structure": {"cell": {"a": 4.835, "b": 6.175, "c": 13.142, "alpha": 96.27, "beta": 95.37, "gamma": 99.16}, "sites": [["C", "2i", 0.0445, 0.2476, 0.0978], ["C", "2i", 0.0748, 0.9055, 0.7488], ["C", "2i", 0.1394, 0.8897, 0.8524], ["C", "2i", 0.1729, 0.2118, 0.3057], ["C", "2i", 0.2926, 0.3668, 0.1516], ["C", "2i", 0.356, 0.347, 0.255], ["H", "2i", 0.0882, 0.252, 0.4581], ["H", "2i", 0.2249, 0.0215, 0.4232], ["H", "2i", 0.4345, 0.2686, 0.4446], ["N", "2i", 0.2339, 0.1904, 0.4126], ["Cl", "2i", 0.2085, 0.7091, 0.4432], ["F", "2i", 0.0159, 0.7389, 0.0018], ["F", "2i", 0.2575, 0.0309, 0.7005], ["F", "2i", 0.3764, 1.0053, 0.9038], ["F", "2i", 0.4019, 0.5432, 0.695], ["F", "2i", 0.4732, 0.4939, 0.1039]], "relaxed_in": "r²SCAN+rVV10", "starting_structure": "a measured one from the Crystallography Open Database"}, "ground_state": {"method": "r²SCAN+rVV10", "program": "our DFT code", "energy_above_hull_meV_per_atom": 255, "magnetic_order": "none"}, "notes_on_the_results": {"notes": ["What a shell has below the lowest energy that is counted, as in the 2s bands of N, O and F, is left out, so its count can be short. That limit may run through a band here, so the marks and centres of C 2p may depend on it.", "The rest of the states lies in shells that aren't named, such as most elements' outer s, or in no orbital, as between the atoms. At the conduction-band bottom it is so large that the named shells are a poor description.", "The remaining notes are on the crystal's structure and ground state.", "Its volume ends 7% smaller than in the measured structure from which it began. The calculation leaves out thermal and zero-point expansion."]}, "run_times": {"this_property": ["Our DFT code, r²SCAN+rVV10 single point with density of states (32 atoms, 72 k-points, 540-point k-mesh for the density of states): 1.8 min on 16 vCPUs (Intel Xeon)."]}}